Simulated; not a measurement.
{"formula": "TlScF4", "space_group": "C2/c", "property": "spin–orbit splittings at the band edges", "method": {"name": "r²SCAN with spin–orbit coupling", "program": "dft", "known_error": "In our tests on 11 semiconductors with no atom heavier than tellurium, r²SCAN's split-off energies were typically 5% under the measured ones (in Carrier and Wei, arXiv:cond-mat/0403409), while its gaps are usually too narrow, and its spin splittings have had only one test against measurement (Sakano et al., arXiv:1205.3005)."}, "notes": ["The bands, and so the gap, were made self-consistent with spin–orbit coupling, with no atom moved.", "The crystal has an inversion, which with time reversal keeps every level twofold, so no band's spins are split.", "Coordinates of k are in the reciprocal axes of the conventional cell.", "The remaining notes are on the crystal's structure and ground state.", "The gap of a halide in r²SCAN is typically 25 to 35% too narrow, by our tests.", "With spin–orbit coupling a gap in r²SCAN is usually too narrow, so it needn't be nearer the real one than the gap without."], "structure": {"cell": {"a": 13.614, "b": 5.314, "c": 5.691, "beta": 107.24}, "sites": [["Tl", "4e", 0, 0.2343, 0.25], ["Sc", "4c", 0.25, 0.25, 0], ["F", "8f", 0.1076, 0.3761, 0.9308], ["F", "8f", 0.2093, 0.0472, 0.6802]], "relaxed_in": "r²SCAN", "starting_structure": "a calculated one from the Alexandria database"}, "values": {"r²SCAN_gap_without_the_coupling_eV": 4.94, "r²SCAN_gap_with_the_coupling_eV": 4.69, "valence_top_at": "Γ", "conduction_bottom_at": "near k = (0.48, 0.53, −0.42)", "valence_spin_splitting_meV": 0, "valence_spin_splitting_coefficient_α_eV_Å": 0, "conduction_spin_splitting_meV": 0, "conduction_spin_splitting_coefficient_α_eV_Å": 0}, "ground_state": {"method": "r²SCAN", "program": "dft", "energy_above_hull_meV_per_atom": 0, "magnetic_order": "none"}, "notes_on_the_results": {"notes": ["Without the coupling, neither edge is a threefold level that lies clear of the other bands, so no split-off energy is given."]}, "run_times": {"this_property": ["r²SCAN+SOC single point with band energies (12 atoms, 48 k-points, with a search for the band edges over many further k-points): 27 s on 16 vCPUs (Intel Xeon)."]}}